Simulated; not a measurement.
{"formula": "K4BaU3O12", "space_group": "Im-3m", "property": "refractive index and optical absorption", "method": {"name": "r²SCAN by independent particles, moved to HSE06's gap, without excitons, local fields, phonons or spin–orbit coupling", "program": "dft", "known_error": "In our tests on 54 crystals with direct gaps over 1.2 eV, it missed the refractive index measured below the gap by 3% on average, while Abbe numbers were about a quarter too high, and absorption near the edge was often only half the measured."}, "notes": ["With an empty 5f shell, the real absorption can begin far under HSE06's gap. UO₃'s begins about 1 eV under it (Wei et al., Chem. Sci. 16, 6744, 2025), and uranyl salts absorb from 2.5 eV (Skrodzki et al., Sci. Rep. 8, 11629, 2018), though our HSE06 gives UO₂F₂ a gap of 5.0 eV. If p, d or f levels of uranium form a band edge, spin–orbit coupling mixes them, which can brighten a weak or forbidden transition, though not one that parity forbids. r²SCAN misplaces the f levels of uranium, so the transitions from or to them are unreliable.", "The onsets share the error of HSE06's gap. In our three tests on gaps that end in an empty f level, HSE06 without spin–orbit coupling lay 0 to 1.1 eV above the measured optical gap.", "The remaining notes are on the crystal's structure and ground state.", "A real form can lie above another if it is made at high pressure or temperature. DFT can also misrank two forms, as r²SCAN puts rutile above anatase, and hcp Co above bcc.", "Where empty 5f levels set the gap, that in r²SCAN can be far narrower than a hybrid functional's, and we haven't tested it against measurement.", "With spin–orbit coupling a gap in r²SCAN is usually too narrow, so it needn't be nearer the real one than the gap without."], "caution": "Some of these results are doubtful; see the notes after them.", "structure": {"cell": {"a": 8.825}, "sites": [["K", "8c", 0.25, 0.25, 0.25], ["Ba", "2a", 0, 0, 0], ["U", "6b", 0, 0.5, 0.5], ["O", "12d", 0.25, 0, 0.5], ["O", "12e", 0.2841, 0, 0]], "relaxed_in": "r²SCAN", "starting_structure": "a calculated one from the Materials Project"}, "values": {"refractive_index_at_long_wavelengths": 1.93, "electronic_permittivity": 3.72, "refractive_index_at_589_nm": 1.98, "abbe_number": 24, "onset_of_direct_absorption_at_1_per_μm_eV": 4.17, "onset_above_band_gap_eV": 0.26, "onset_of_direct_absorption_at_10_per_μm_eV": 4.35, "direct_absorption_at_589_nm_per_μm": 0, "efficiency_of_an_ideal_solar_cell_0.5_μm_thick_by_direct_absorption_percent": 0.0}, "ground_state": {"method": "r²SCAN", "program": "dft", "energy_above_hull_meV_per_atom": 35, "magnetic_order": "none"}, "notes_on_the_results": {"notes": ["Every transition is moved up by 1.61 eV, which makes the least direct gap 3.92 eV, as in HSE06. That is also its band gap, to within 0.02 eV.", "The transition across r²SCAN's least direct gap, at Γ, is forbidden or nearly so: its Kane energy 2|p|²/m is under 0.01 eV. The first transition at that point whose mean Kane energy is 1 eV or more lies 0.52 eV higher.", "Up to 11 eV, the mean ε₂, smoothed, has peaks of 3.3 at 4.9 eV, 3.7 at 7.1 eV and 3.7 at 8.4 eV.", "Spin–orbit coupling, which is left out, narrows the least direct gap by 0.74 eV, and may move the onsets by as much. A solar cell's efficiency could be far from this one.", "The remaining notes are on the crystal's structure and ground state.", "Another structure of this formula, one from the Materials Project in space group R-3m, lies 27 meV per atom below the crystal."]}, "run_times": {"this_property": ["HSE06 single point with band energies (20 atoms, 3×3×3 k-mesh, bands at 3 k-points): 80 s on 16 vCPUs (AMD EPYC).", "r²SCAN single point with independent-particle optics, 2 runs (20 atoms, 4×4×4 k-mesh): 20 s (1 k-point for the optics, 72 empty bands) and 8.4 min (110 empty bands) on 4 vCPUs (AMD EPYC).", "Together these used 56 vCPU-minutes."]}}